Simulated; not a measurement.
{"formula": "Fe3Co", "space_group": "P4/nmm", "property": "electric field gradients and quadrupole couplings", "method": {"name": "r²SCAN", "program": "dft", "known_error": "In our tests on 74 crystals, none a known magnet or with a U, 83 quadrupole couplings lay typically 10% from the measured ones, but small ones can be far off, and in four salts with nearly degenerate d orbitals Fe's Mössbauer splittings were mostly 1.6 to 3 times too large."}, "notes": ["The gradients are for atoms at rest. Vzz is the tensor's principal value of largest size. A coupling is the size of eQVzz/h, for the isotope's tabulated quadrupole moment Q (Stone, IAEA, INDC(NDS)-0833, 2021). A site's number counts its element's sites in the structure's order.", "The gradients are those of the magnetic state, whose order, uneven filling of the orbitals or slight distortion can give a site a gradient or an asymmetry that the structure's symmetry forbids. Where it makes a site's atoms differ, the largest is given. An NQR line leaves out the hyperfine field of that order, which would split it.", "The remaining notes are on the crystal's structure and ground state.", "r²SCAN can give a metal moments that are too large, or that the real one lacks, and can choose the wrong order."], "caution": "Some of these results are doubtful; see the notes after them.", "values": {"sites": {"Fe1": {"Vzz_1e21_V_per_m2": 0.72, "asymmetry": 0.0}, "Fe2": {"Vzz_1e21_V_per_m2": 0.19, "asymmetry": 0.0}, "Fe3": {"Vzz_1e21_V_per_m2": -0.3, "asymmetry": 0.0}, "Co": {"Vzz_1e21_V_per_m2": -0.26, "asymmetry": 0.0, "Vzz_axis": "along c", "isotope": "59Co", "quadrupole_coupling_size_MHz": 2.68, "highest_NQR_line_MHz": 0.575}}}, "structure": {"origin_choice": 2, "cell": {"a": 2.831, "c": 11.488}, "sites": [["Fe", "2c", 0.25, 0.25, 0.0622], ["Fe", "2c", 0.25, 0.25, 0.5653], ["Fe", "2c", 0.25, 0.25, 0.81], ["Co", "2c", 0.25, 0.25, 0.3133]], "relaxed_in": "r²SCAN", "starting_structure": "a calculated one from the Alexandria database"}, "ground_state": {"method": "r²SCAN", "program": "dft", "energy_above_hull_meV_per_atom": 0, "magnetic_order": "ferromagnetic"}, "notes_on_the_results": {"notes": ["At Co, a coarser mesh of k-points changes the gradient by 6%.", "By Löwdin's projections, Co's d orbitals hold 7.78 electrons, and dxy + dx²−y² − (dxz + dyz)/2 − dz² is −0.01, with z along the axis of Vzz. These counts move charge from anions to cations, so they compare only between sites with like neighbours, and to about 0.03 electron. A positive imbalance makes Vzz more positive, but uneven p orbitals, which aren't counted, often outweigh it.", "At Fe1, Fe2 and Fe3, a coarser mesh of k-points may change the gradient by up to a quarter, or by 0.04 × 10²¹ V/m² where it is small."]}, "run_times": {"this_property": ["r²SCAN single point with electric field gradients, 2 runs (8 atoms, spin-polarised): 37 s (1,936 k-points) and 59 s (4,000 k-points) on 16 vCPUs (AMD EPYC).", "r²SCAN single point (8 atoms, 864 k-points, spin-polarised): 78 s on 4 vCPUs (AMD EPYC).", "Together these used 31 vCPU-minutes."]}}